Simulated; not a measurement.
{"formula": "Ba2Sn3Bi4", "space_group": "P-1", "property": "Mössbauer parameters", "of": {"nucleus": "119Sn"}, "method": {"name": "r²SCAN+rVV10", "program": "dft", "known_error": "In our tests its isomer shifts missed 27 measured ones by 0.12 mm/s on average, and its splittings were typically a quarter off, and too large for tin(II)."}, "notes": ["The parameters are for atoms at rest. Velocities are for the γ ray of 23.87 keV. The splitting has the sign of eQVzz, for the excited level's tabulated quadrupole moment Q of −132 mb (Stone, IAEA, INDC(NDS)-0833, 2021). A site's number counts its element's sites in the structure's order.", "The isomer shift is against CaSnO₃ or SnO₂, from the density at the nucleus by a straight line that is fitted to the measured shifts of 27 sites. How well it ranks similar crystals hasn't been tested.", "Spin–orbit coupling is left out, which can move the gradients at and beside Sn and Bi. In our tests it moved some heavy elements' by next to nothing, and Bi's in Bi₂Se₃ by over half.", "Where the asymmetry is near 1, the signs and Vzz's axis say little.", "The remaining notes are on the crystal's structure and ground state.", "The crystal's structure is within 0.1 Å of space group C2/m."], "caution": "The crystal's structure or ground state is in some doubt; see the notes after the results.", "values": {"sites": {"Sn1": {"isomer_shift_mm_per_s": 2.36, "quadrupole_splitting_mm_per_s": 0.31, "Vzz_1e21_V_per_m2": -3.23, "asymmetry": 0.97, "Vzz_axis": "at 47° to its shortest bond (to Bi)"}, "Sn2": {"isomer_shift_mm_per_s": 2.32, "quadrupole_splitting_mm_per_s": 1.08, "Vzz_1e21_V_per_m2": -12.9, "asymmetry": 0.11, "Vzz_axis": "at 36° to its shortest bond (to Sn)"}}, "mean_isomer_shift_mm_per_s": 2.34}, "structure": {"cell": {"a": 4.563, "b": 6.901, "c": 10.874, "alpha": 99.62, "beta": 89.68, "gamma": 70.73}, "sites": [["Ba", "2i", 0.2461, 0.5123, 0.7165], ["Sn", "1a", 0, 0, 0], ["Sn", "2i", 0.4248, 0.1432, 0.4135], ["Bi", "2i", -0.0397, 1.0824, 0.7273], ["Bi", "2i", 0.3362, 0.3269, 0.0168]], "relaxed_in": "r²SCAN+rVV10", "starting_structure": "a calculated one from the Alexandria database"}, "ground_state": {"method": "r²SCAN+rVV10", "program": "dft", "energy_above_hull_meV_per_atom": 60, "magnetic_order": "none"}, "notes_on_the_results": {"notes": ["At Sn1, a coarser mesh of k-points changes the quadrupole splitting by 0.02 mm/s.", "By Löwdin's projections, Sn1's valence shell holds 1.53 s and 2.45 p electrons, of which the p orbital along the axis of Vzz holds 0.84 electrons, and the two across it 0.80 each on average; Sn2's valence shell holds 1.50 s and 2.62 p electrons, of which the p orbital along the axis of Vzz holds 1.00 electrons, and the two across it 0.81 each on average. These counts move charge from anions to cations, so they compare only between sites with like neighbours, and to about 0.03 electron. In our tests an imbalance of under 0.2 electron followed the gradient poorly. In a few test crystals an s electron was worth about +3.6 mm/s of shift, and a p electron −0.4.", "The remaining notes are on the crystal's structure and ground state.", "The crystal's relaxation moved far from the starting structure."]}, "run_times": {"this_property": ["r²SCAN+rVV10 single point with electric field gradients, 2 runs (9 atoms): 46 s (630 k-points) and 68 s (1,296 k-points) on 16 vCPUs (AMD EPYC).", "r²SCAN+rVV10 single point (9 atoms, 330 k-points): 34 s on 16 vCPUs (AMD EPYC).", "Together these used 39 vCPU-minutes."]}}